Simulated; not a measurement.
{"formula": "La6Ir3Sb", "space_group": "P2_1/m", "property": "plasma frequency and Fermi velocity", "method": {"name": "r²SCAN", "program": "The DFT code and BoltzTraP2 26.3.1", "known_error": "In our tests on 28 metals, its plasma frequencies missed the measured ones by 13% in the median and were mostly too high, most of all in the magnets Fe and FeSn, at 1.7 and 2.6 times the measured."}, "notes": ["BoltzTraP2 interpolated the bands from 1870 irreducible k-points. The sums over the Fermi surface are at 300 K, without spin–orbit coupling. The plasma frequency is Drude's, unscreened. All electrons are taken to have one mean free path λ, which isn't calculated. Correlations that make electrons heavier are left out."], "structure": {"cell": {"a": 11.971, "b": 4.325, "c": 12.371, "beta": 107.37}, "sites": [["La", "2e", 0.0327, 0.25, 0.3961], ["La", "2e", 0.1055, 0.25, 0.9464], ["La", "2e", 0.359, 0.25, 0.5421], ["La", "2e", 0.5801, 0.25, 0.9119], ["La", "2e", 0.7182, 0.25, 0.2308], ["La", "2e", 0.7906, 0.25, 0.7386], ["Ir", "2e", 0.0414, 0.25, 0.1666], ["Ir", "2e", 0.3432, 0.25, 0.9176], ["Ir", "2e", 0.8169, 0.25, 0.5025], ["Sb", "2e", 0.4449, 0.25, 0.3085]], "relaxed_in": "r²SCAN", "starting_structure": "a calculated one from the Alexandria database"}, "values": {"plasma_frequency_eV": 1.65, "rms_fermi_velocity_1e5_m_per_s": 2.31, "resistivity_times_mean_free_path_1e-16_ohm_m2": 44.9, "lowest_plasma_frequency_eV": 1.39, "highest_plasma_frequency_eV": 1.88, "resistivity_times_mean_free_path_along_best_axis_1e-16_ohm_m2": 34.5, "resistivity_times_mean_free_path_along_worst_axis_1e-16_ohm_m2": 62.7}, "ground_state": {"method": "r²SCAN", "program": "dft", "energy_above_hull_meV_per_atom": 6, "magnetic_order": "none"}, "notes_on_the_results": {"notes": ["The plasma frequency is 1.88 eV along b, 1.65 at 11° from [10−1] and 1.39 at 13° from [101], with a root mean square of 1.65. On their own k-mesh, these sums have 0.60 states per eV and atom at the Fermi level.", "The resistivity times λ is 34.5 × 10⁻¹⁶ Ω m² along b, 45.5 at 9° from [10−1] and 62.7 at 11° from [101], with a harmonic mean of 44.9."]}, "run_times": {"this_property": ["r²SCAN single point with band energies, 11 runs (20 atoms, 84 k-points): from 31 s (bands at 39 k-points) to 2.6 min (bands at 624 k-points) on 16 vCPUs, summing to 13 min.", "BoltzTraP2, band interpolation and Boltzmann transport, 5 runs (20 atoms, 10 bands): from 2 s (39 irreducible k-points) to 16 s (1,870 irreducible k-points) on 4 vCPUs (AMD EPYC), summing to 27 s.", "Together these used 3.4 vCPU-hours."]}}